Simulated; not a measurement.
{"formula": "MgCo4Ga5", "space_group": "P4/mmm", "property": "altermagnetism and spin splitting", "method": {"name": "r²SCAN", "program": "dft", "known_error": "Its classing of a given order agreed with a second analysis for all 137 antiferromagnets in our tests, so it is as sure as the calculated order and structure."}, "notes": ["The remaining notes are on the crystal's structure and ground state.", "r²SCAN puts the magnetic metals Cr, Fe and Co too low in energy beside many of their compounds, so one that has been made can seem unstable, most of all where that element is among its competing phases.", "r²SCAN can give a metal moments that are too large, or that the real one lacks, and can choose the wrong order."], "caution": "The crystal's structure or ground state is in some doubt; see the notes after the results.", "values": {"is_altermagnet": false, "largest_spin_moment_within_a_sphere_μB": 0.93}, "structure": {"cell": {"a": 2.876, "c": 15.613}, "sites": [["Mg", "1a", 0, 0, 0], ["Co", "2g", 0, 0, 0.2292], ["Co", "2g", 0, 0, 0.4102], ["Ga", "1d", 0.5, 0.5, 0.5], ["Ga", "2h", 0.5, 0.5, 0.1371], ["Ga", "2h", 0.5, 0.5, 0.319]], "relaxed_in": "r²SCAN", "starting_structure": "a calculated one from the Alexandria database"}, "ground_state": {"method": "r²SCAN", "program": "dft", "energy_above_hull_meV_per_atom": 61, "magnetic_order": "antiferromagnetic", "kind_of_order_is_decided_in_this_method": false}, "notes_on_the_results": {"notes": ["In the calculated order, spins are opposed in all of the Co2–Co2 pairs at 2.81 Å and in all of the Co1–Co2 pairs at 2.83 Å. An element's sites are numbered as they come in the structure. The real crystal's pattern can be another.", "It isn't an altermagnet, since a translation takes one spin's atoms to the other's, which makes the two spins' bands the same at every k-point. None of the orders that were searched is one.", "The remaining notes are on the crystal's structure and ground state.", "The magnetic order is undecided, since the lowest states are too close to rank with confidence."]}}